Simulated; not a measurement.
{"film": "Mo3Si", "face": "Mo₃Si(110)", "precursor": "Mo(C6H6)2", "co_reactants": ["SiH4", "H2"], "abbreviations": {"C6H6": "benzene, C6H6"}, "about": "A calculated cycle of thermal atomic layer deposition (ALD), in growth on one face of the film itself, so it says nothing of nucleation on another material. Its values are calculated, and use a measurement only where they say so. The precursor and the process may never have been tried, and volatility wasn't calculated. * marks an adsorbed species, (g) a gas and (s) a solid. Formulas show which atoms are joined, and no multiple bonds.", "caveat": "In rev-vdW-DF2's tests of this slab with Cl, CO and an adatom, a finer k-mesh than the energies' moved an energy of adsorption by up to 0.008 eV (0.5%), a wider cell (where the site was the same) by 0.005 eV (0.3%), and more held layers by 0.05 eV (3.1%), where the percentages are of those energies' mean size.", "series": ["Thermal ALD on Mo₃Si(110) with SiH4 and then H2, in which the metal's precursor changes", "Thermal ALD on Mo₃Si(110) from Mo(C6H6)2, in which the co-reactant changes", "Thermal ALD from Mo(C6H6)2 and SiH4 and then H2, in which the film or its face changes"], "conditions": "Mo(C6H6)2 at 10 Pa for 2 s, then SiH4 at 100 Pa for 10 s, then H2 at 100 Pa for 10 s, each followed by 5 s in vacuum.", "method": {"slab": "The slab was cut from the crystal at rev-vdW-DF2's lattice (a = 4.891 Å), and is 6.7 Å thick, with its lowest 44% of atoms held and Si outermost. In rev-vdW-DF2 it had the lowest surface energy of 15 endings of 5 low-index faces that aren't polar, each in its smallest cell, at chemical potentials midway between those of the film's equilibria with its two neighbouring solids.", "dft": "Plane-wave PAW DFT in our DFT code. Each adsorbed fragment and each step was calculated alone on a slab about 11 to 14 Å wide. Learned potentials proposed poses and paths, and rev-vdW-DF2 gave the structures and the adsorbates' harmonic vibrations. r²SCAN+rVV10, optB88-vdW and RPBE are single points on those. optB88-vdW is close kin to rev-vdW-DF2, so their agreement shows little. RPBE has no dispersion, and can leave a molecule unbound on those structures, which acts as a false barrier to its landing, so its kinetics means little for bulky precursors.", "network": "The steps were listed by rule: the loss of each ligand, the scissions of small fragments, chosen transfers of H and of ligands, and the ways to volatile products. A step outside that list may be faster. A metal complex or silane that any of our cycles doses is taken only in the pose in which it lands, even where a step makes it on the face. Some have a form that is lower by 0.2 to about 2 eV, so such a step can be far too slow. A larger ligand breaks down only by the one or two routes that a rough search with the learned potential PET-MAD found easiest, and takes H in one order. That choice matters: for one Ru precursor, adding other cycles' carbon fragments cut the growth 7 to 600 times, and the precursor's own deposition thousands of times.", "rates": "Harmonic transition-state theory, on the adsorbates' own modes less a saddle's lowest, with those under 50 cm⁻¹ raised to that, and ideal gases with their full entropy. There's no tunnelling, and equivalent paths count once. Diffusion and a molecule's landing in its adsorbed state are assumed to have no barrier. An atom joins or leaves a solid, with no barrier, as a bare adatom. On a flat face a lone one usually lies well above the solid, so the last ligand may leave more easily at a real step or island. A metal atom can also do so with one of the face's O, as at a kink, and in a further run with one halogen. Either can give etching, which may or may not be real. Where DFT's layers of a compound film's own elements, or of Al or Zn, gather into islands, atoms also pass straight between those and the solids, which can speed etching as well as growth, though a step's values are a lone adatom's. Other atoms first have to leave theirs.", "simulation": "Our own mean-field rate equations, with 15 sites a nm² and nothing fitted to measurements, ran from the clean face for up to 100 cycles. Residues can go on building up for thousands, so even a growth that isn't marked as still changing may later fall, or stop. By-products never return, one with a metal, Si or B but no C or H leaves no faster than its vapour pressure in that functional allows (where it isn't also a reactant, and the calculated solids and 100 Pa of O2 can make it up; RPBE's is often many powers of ten above the others', and can give false etching), and the face keeps its structure. In a cycle, residues stay on top and block the face, and a solid that their chemical potentials favour is only noted. The precursor was also run by itself, on the steps that all its cycles on this face share, and once more with its metal's carbides, nitrides, oxides and phosphides free to grow and one atomic layer of the film within reach. Any carbon of its own can also become graphite, with no barrier, in a third such run, and in no other. In those three its own O, and its N except on a nitride, are crowded as its other fragments are. No other solid has a surface of its own, so the model can miss the growth of an oxide that ends a real window. The cycles ended sooner only where they repeated exactly, or were very slow to integrate. Any others are marked as still changing if their deposit varied by over 5% plus 0.005 atoms a nm² in the last 30, unless they swing. A swing's mean can depend on the time steps. The metal and each calculated compound of the film's two elements can grow, with no barrier to nucleation or to mixing, though a bare metal atom reaches a compound only through its pure solid, and one atomic layer of the earlier film can react in each cycle, or in the whole of a reactant's run by itself. Many windows rest on that depth. Si or B that nothing takes up stays adsorbed, so its dose limits itself by assumption. Bare foreign adatoms that are under 1e-20 a site name no solid, unless the face also holds islands of them, or bare carbon chains.", "crowding": "A fragment's binding weakens as in DFT's layers of it, or of one with the same two or more atoms other than H, and steeply beyond the densest, which a small cell can make too sharp for a large ligand. Any other, and NH3, is raised by the layer's spreading pressure times its van der Waals footprint, and if it's volatile by at most its binding. Any attraction in DFT's layers is left out, unless single atoms gather into islands. A gas with a calculated vapour pressure counts as volatile above 1e-4 Pa, a sharp switch that can itself start or stop the growth. Only this cycle's own layers lend their curves, so another cycle on this face may crowd the same fragment differently. A molecule that may lie on top of the layer takes almost no room, so one that evaporates slowly can pile up past a layer. A metal complex's saddle is raised as its reactants are, and any other by the mean of its two sides. There are no hydrogen bonds between unlike species, so NH3 and H2O are hindered too much. In 5678 of our rev-vdW-DF2 calculations of a fragment or a saddle in a layer of another, made after this rule was chosen, the mean rise was 0.52 eV, and 0.80 eV by this rule, whose mean error was 0.50 eV (77% of the rises' mean size). 40% of those layers were of O, CO, Cl or F, and 75% on pure metals. A full layer can jam, since a step's products need their whole size in it, which can give a false lack of growth. Growth can be very sensitive to those sizes: making one residue 7% smaller cut one cycle's a hundredfold, and giving fragments that differ only in H their own sizes, in place of one, moved some onsets by over 200 K, in several functionals alike. The model also assumes that H crowds only H, that bare metal atoms crowd only each other, that a co-reactant's own O, N, halogen, Si, B, Al or Zn species crowd only each other (but for O beside a halide or oxide precursor), and that all the rest crowd each other. In DFT's layers those groups do crowd each other. The assumption stands in for a real layer's defects and for reactions on top of it, so the groups' amounts can add up to more than a real face holds. One further run has a single group. Where a layer was calculated in two cells, and its lone fragment binds more strongly in the wider one than in the narrower, that gain is left out, as is any smaller repulsion."}, "checks_against_measurements": ["This model missed our pass mark against published processes (70% of each outcome right, and temperatures within 50 K, better than guessing their median and 75% in order). So did an earlier version, whose cases guided its changes. It ran at its own doses, on flat faces, and is fitted to no case, but wasn't built blind to any. Growth counted, self-limited or not, at any temperature that the paper tried, unless one foreign solid stayed favoured. The figures are rev-vdW-DF2's. Its new cases are too few for a pass. Of 6 processes that grew the metal, it grew it in 3, but all of those are just old cases with one more dose. In 6 that grew an oxide or a nitride, it grew no metal, but nothing else either. For 7 precursors, its temperatures of decomposition were a mean 219 K from the published ones (42% of the absolute temperature; +162 K with its sign), or 120 K (23%; +40 K) if their carbon can become graphite, against 85 K for guessing their median. Many of the published ones are only upper bounds, and one is disputed. On the old cases, which are no test of the changes, it grew the metal in 19 of the 24 that did (RPBE in 4, and rev-vdW-DF2 in 2 if every adsorbate crowds every other), and wrongly in 3 of the 11 that didn't. It was off by 78 K (16%; +58 K) in 18 lowest reported temperatures of growth, against 47 K for guessing, and by 267 K (50%; +255 K) in 8 of decomposition, or 126 K (24%; +37 K) with graphite, against 86 K. Temperatures outside 50 to 650 °C count as those ends, and without graphite 9 of the 15 precursors didn't decompose below 650 °C. Most of the processes that grew the metal burn the ligands of Ru, Rh or Ir, and none confirms the model's growth from a chloride, or of a silicide or an aluminide.", "Against the tabulated enthalpies of 26 whole reactions of 12 precursors (halides, carbonyls and RuO₄), for each molecule of precursor, the mean absolute error was 1.57 eV (47% of the mean size) in rev-vdW-DF2, 1.59 (47%) in r²SCAN+rVV10, 1.94 (57%) in optB88-vdW and 1.76 (52%) in RPBE. Every one was too far uphill in every method, so the methods' spread doesn't show this error. VASP repeated three of them in all but RPBE, and was a further 0.05 to 0.36 eV uphill (2% to 13% of the error). In rev-vdW-DF2, 93 differences between them of over 0.3 eV (5.1 on average) were 15% off, and 95% had the right sign. So rev-vdW-DF2 missed our pass mark (0.5 eV and 15%). For 3 that burn two precursors' ligands, the mean absolute error was 5.53 eV (8.9% of the mean size) in rev-vdW-DF2, 4.46 (7.1%) in r²SCAN+rVV10, 5.67 (9.1%) in optB88-vdW and 4.88 (7.8%) in RPBE. So rev-vdW-DF2 missed our pass mark (the same).", "Against 15 barriers of small molecules on Ru, Rh, Ir and NiAl, derived from measurements (three are those of functionals that match molecular beams, one of them RPBE), the mean absolute error was 0.41 eV (46% of the mean size) in rev-vdW-DF2, 0.50 (55%) in r²SCAN+rVV10, 0.35 (39%) in optB88-vdW and 0.16 (18%) in RPBE. On average rev-vdW-DF2 put the 7 from the gas 0.56 eV (77%) too low, the 5 splittings on the surface 0.29 eV (31%) too low and the 3 recombinations 0.28 eV (22%) too high. In rev-vdW-DF2, 29 differences between them of over 0.2 eV (0.87 on average) were 58% off, and 86% had the right sign. So rev-vdW-DF2 missed our pass mark (0.2 eV and 25%, with differences under 50% off and 85% right in sign). RPBE met it. Trends between faces are barely tested. No measured case had a halogen, a precursor or a large ligand, or was on Mo or a silicide.", "Against 9 binding energies of H, O and small molecules on Ru, Rh and Ir, derived from measurements, the mean absolute error was 0.33 eV (29% of the mean size) in rev-vdW-DF2, 0.49 (43%) in r²SCAN+rVV10, 0.33 (29%) in optB88-vdW and 0.29 (25%) in RPBE. In rev-vdW-DF2, all of them were too strong. RPBE's error is mostly that of NH₃ and two alkanes, which it binds too weakly or not at all. In rev-vdW-DF2, 7 differences between them of over 0.2 eV (0.61 on average) were 25% off, and 100% had the right sign. So rev-vdW-DF2 missed our pass mark (0.2 eV and 25%, with differences under 50% off and 85% right in sign). Trends between faces are barely tested. No measured case had a halogen, a precursor or a large ligand, or was on Mo or a compound."], "this_network": {"fragments": 52, "steps": {"with a saddle": 61, "with no saddle on their lowest proposed path": 1, "with an estimated top": 1}, "layers": 11}, "how_steps_are_given": "Each functional's list is the reaction energy and the barrier (electronic, in eV), and log10 of the rate constant per second at 200, 300 and 400 °C. All are for the bare face, and count from reactants that lie apart, so crowding changes them. A rate is the constant times each reactant's coverage, and a landing's is for one site at its dose's pressure. The bonds and the prefactor are rev-vdW-DF2's, and the prefactor goes with the electronic barrier at 300 °C. The lists of fastest steps rank only scissions, chosen transfers and desorption, and not additions or most other reverse steps, which may be faster.", "cycle": {"simulation": "rev-vdW-DF2's at 325 °C", "outcome": "self-limited growth, off the film's composition, with solid SiC favoured", "its last cycle's balance for each Mo atom, to two figures, without traces but with side reactions, which an endless supply of gas can make huge": "Mo(C6H6)2(g) + 2 SiH4(g) → MoSi2(s) + 1.6 C6H6(g) + 1.3 C2H4(g) + 2.4 H2(g) + 0.2 CH4(g)", "route": "One closed route along that cycle's net flows, for one unit of MoSi2. Others run beside it, so its net reaction needn't be the balance. On balance this route takes up no H2.", "net": {"reaction": "Mo(C6H6)2(g) + 2 SiH4(g) → MoSi2(s) + 2 C6H6(g) + 4 H2(g)", "electronic energy, and free energy at 200, 300 and 400 °C with each gas at 1 bar, in eV": {"rev-vdW-DF2": [-3.28, -5.04, -5.38, -5.73], "r²SCAN+rVV10": [-3.3, -5.05, -5.39, -5.75], "optB88-vdW": [-2.95, -4.71, -5.05, -5.4], "RPBE": [-3.23, -4.98, -5.33, -5.68]}, "agreement": "The functionals agree on the sign at 300 °C, where they differ by up to 0.34 eV, or 6% of its mean size.", "by_other_methods": {"about": "Enthalpy at 298 K, partly from measurement. The gases and the solid's free atoms are in each method, in Gaussians, with rev-vdW-DF2's vibrations. The atoms condense by their elements' measured enthalpies of sublimation (CRC Handbook, 2000), and a compound forms from its elements in rev-vdW-DF2. It has no spin–orbit coupling, whose lowering of a heavy atom would put deposition further downhill. No rate or simulation uses it. Against the tabulated enthalpies of 12 reductions of gaseous halides and oxides by H₂, the mean absolute error was 0.46 eV (20% of the mean size) in ωB97M-V, 0.55 (23%) in ωB97M(2) and 0.35 (15%) in CCSD(T). So ωB97M-V missed our pass mark (0.5 eV and 15%). On the 26 reactions by which the slabs' methods were checked, the mean absolute error was 0.72 eV (21% of the mean size) in ωB97M-V, 0.85 (25%) in ωB97M(2) and 0.32 (9.4%) in CCSD(T). On the 3 that burn ligands, the mean absolute error was 1.68 eV (2.7% of the mean size) in ωB97M-V, 1.68 (2.7%) in ωB97M(2) and 0.32 (2.1%) in CCSD(T) (on the 1 that gave a value). No scored case had Rh or Ir.", "enthalpy_at_25_°C_eV": {"CCSD(T)": -3.64, "ωB97M-V": -3.88, "ωB97M(2)": -3.07}}}, "doses": [{"dose": "Mo(C6H6)2", "sum": "Mo(C6H6)2(g) + 2 Si* → MoSi2(s) + 2 cyclo[CCCHCHCHCH]* + 2 H2(g)", "steps": [{"step": "Mo(C6H6)2(g) → Mo(C6H6)2*", "rev-vdW-DF2": [-0.96, 0.0, 3.7, 3.7, 3.6], "r²SCAN+rVV10": [-1.09, 0.0, 3.7, 3.7, 3.6], "optB88-vdW": [-1.08, 0.0, 3.7, 3.7, 3.6], "RPBE": [-0.01, 0.0, -0.4, -0.1, 0.1]}, {"step": "Mo(C6H6)2* → Mo(cyclo[CCHCHCHCHCH])(C6H6)* + H*", "rev-vdW-DF2": [-1.42, 0.62, 6.7, 7.7, 8.4], "r²SCAN+rVV10": [-1.4, 0.68, 6.1, 7.2, 7.9], "optB88-vdW": [-1.35, 0.7, 5.9, 7.0, 7.8], "RPBE": [-0.58, 1.02, 2.5, 4.2, 5.4], "bonds_at_the_saddle": "C–H 1.49 Å", "log10_prefactor": 13.2}, {"step": "Mo(cyclo[CCHCHCHCHCH])(C6H6)* → Mo(C6H6)* + cyclo[CCHCHCHCHCH]*", "rev-vdW-DF2": [-0.59, 0.44, 8.1, 8.9, 9.5], "r²SCAN+rVV10": [-0.62, 0.37, 8.8, 9.5, 10.0], "optB88-vdW": [-0.45, 0.43, 8.2, 8.9, 9.5], "RPBE": [-0.43, 0.3, 9.5, 10.1, 10.5], "bonds_at_the_saddle": "Mo–C 3.04 Å", "log10_prefactor": 12.7}, {"step": "Mo(C6H6)* → Mo(cyclo[CCHCHCHCHCH])* + H*", "rev-vdW-DF2": [0.54, 1.67, -3.7, -0.9, 1.1], "r²SCAN+rVV10": [0.52, 1.75, -4.6, -1.6, 0.5], "optB88-vdW": [0.63, 1.75, -4.6, -1.6, 0.5], "RPBE": [0.8, 1.85, -5.6, -2.5, -0.2], "bonds_at_the_saddle": "C–H 1.77 Å", "log10_prefactor": 13.8}, {"step": "Mo(cyclo[CCHCHCHCHCH])* → Mo* + cyclo[CCHCHCHCHCH]*", "note": "Its lowest proposed path had no saddle. Any further barrier is the height of a pose on that path over the lowest one.", "rev-vdW-DF2": [1.49, 1.56, -2.1, 0.9, 3.1], "r²SCAN+rVV10": [1.64, 1.7, -3.5, -0.2, 2.1], "optB88-vdW": [1.39, 1.39, -0.6, 2.0, 3.9], "RPBE": [1.49, 1.49, -1.6, 1.2, 3.2], "log10_prefactor": 14.7}, {"step": "cyclo[CCHCHCHCHCH]* → cyclo[CCCHCHCHCH]* + H*", "times": "2", "rev-vdW-DF2": [0.37, 0.78, 6.4, 7.7, 8.5], "r²SCAN+rVV10": [0.4, 0.85, 5.7, 7.1, 8.0], "optB88-vdW": [0.41, 0.81, 6.1, 7.4, 8.3], "RPBE": [0.28, 0.66, 7.7, 8.8, 9.5], "bonds_at_the_saddle": "C–H 1.62 Å", "log10_prefactor": 14.5}, {"step": "2 H* → H2*", "times": "2", "rev-vdW-DF2": [-0.2, 0.04, 13.0, 13.1, 13.1], "r²SCAN+rVV10": [-0.16, 0.1, 13.0, 13.1, 13.1], "optB88-vdW": [-0.27, 0.0, 13.0, 13.1, 13.1], "RPBE": [-0.3, 0.0, 13.0, 13.1, 13.1], "bonds_at_the_saddle": "H–H 1.39 Å", "log10_prefactor": 13.4}, {"step": "H2* → H2(g)", "times": "2", "rev-vdW-DF2": [0.38, 0.38, 11.6, 12.2, 12.5], "r²SCAN+rVV10": [0.45, 0.45, 10.9, 11.5, 12.0], "optB88-vdW": [0.32, 0.32, 12.2, 12.6, 12.9], "RPBE": [0.16, 0.16, 13.0, 13.1, 13.1], "log10_prefactor": 15.5}, {"step": "Mo* → Mo(s)", "reaction_energy_eV": {"rev-vdW-DF2": -1.19, "r²SCAN+rVV10": -1.27, "optB88-vdW": -1.19, "RPBE": -1.09}}, {"step": "1/2 Mo(s) + Si* → 1/2 MoSi2(s)", "times": "2", "reaction_energy_eV": {"rev-vdW-DF2": -0.33, "r²SCAN+rVV10": -0.4, "optB88-vdW": -0.3, "RPBE": -0.4}}]}, {"dose": "SiH4", "sum": "2 SiH4(g) → 4 H2(g) + 2 Si*", "steps": [{"step": "SiH4(g) → SiH4*", "times": "2", "rev-vdW-DF2": [-1.39, 0.0, 5.2, 5.1, 5.1], "r²SCAN+rVV10": [-1.52, 0.0, 5.2, 5.1, 5.1], "optB88-vdW": [-1.25, 0.0, 5.2, 5.1, 5.1], "RPBE": [-0.84, 0.0, 5.2, 5.1, 5.1]}, {"step": "SiH4* → SiH3* + H*", "times": "2", "rev-vdW-DF2": [0.13, 0.2, 11.7, 12.0, 12.2], "r²SCAN+rVV10": [0.06, 0.23, 11.3, 11.7, 12.0], "optB88-vdW": [0.25, 0.25, 10.9, 11.4, 11.7], "RPBE": [0.23, 0.23, 11.1, 11.5, 11.9], "bonds_at_the_saddle": "Si–H 2.41 Å", "log10_prefactor": 13.8}, {"step": "SiH3* → SiH2* + H*", "times": "2", "rev-vdW-DF2": [0.09, 0.1, 11.9, 12.1, 12.3], "r²SCAN+rVV10": [0.13, 0.13, 11.4, 11.7, 12.0], "optB88-vdW": [0.1, 0.1, 11.8, 12.0, 12.2], "RPBE": [0.14, 0.14, 11.3, 11.6, 11.9], "bonds_at_the_saddle": "Si–H 2.32 Å", "log10_prefactor": 13.0}, {"step": "SiH2* → SiH* + H*", "times": "2", "rev-vdW-DF2": [0.23, 0.23, 10.7, 11.2, 11.5], "r²SCAN+rVV10": [0.19, 0.19, 11.1, 11.5, 11.8], "optB88-vdW": [0.29, 0.29, 10.1, 10.6, 11.1], "RPBE": [0.28, 0.28, 10.1, 10.7, 11.1], "bonds_at_the_saddle": "Si–H 2.43 Å", "log10_prefactor": 13.2}, {"step": "SiH* → Si* + H*", "times": "2", "rev-vdW-DF2": [0.02, 0.29, 10.3, 10.8, 11.1], "r²SCAN+rVV10": [0.04, 0.39, 9.2, 9.9, 10.3], "optB88-vdW": [0.14, 0.35, 9.6, 10.2, 10.6], "RPBE": [0.16, 0.37, 9.5, 10.1, 10.5], "bonds_at_the_saddle": "Si–H 1.86 Å", "log10_prefactor": 13.3}, {"step": "2 H* → H2*", "times": "4", "values": "as above"}, {"step": "H2* → H2(g)", "times": "4", "values": "as above"}]}, {"dose": "H2", "sum": "2 cyclo[CCCHCHCHCH]* + 2 H2(g) → 2 C6H6(g)", "steps": [{"step": "H2(g) → H2*", "times": "2", "rev-vdW-DF2": [-0.38, 0.0, 5.8, 5.7, 5.7], "r²SCAN+rVV10": [-0.45, 0.0, 5.8, 5.7, 5.7], "optB88-vdW": [-0.32, 0.0, 5.8, 5.7, 5.7], "RPBE": [-0.16, 0.0, 4.8, 4.7, 4.7]}, {"step": "H2* → 2 H*", "times": "2", "rev-vdW-DF2": [0.2, 0.24, 10.7, 11.1, 11.3], "r²SCAN+rVV10": [0.16, 0.26, 11.1, 11.4, 11.6], "optB88-vdW": [0.27, 0.27, 9.9, 10.4, 10.7], "RPBE": [0.3, 0.3, 9.7, 10.2, 10.6], "bonds_at_the_saddle": "H–H 1.39 Å", "log10_prefactor": 13.2}, {"step": "cyclo[CCCHCHCHCH]* + H* → cyclo[CCHCHCHCHCH]*", "times": "2", "rev-vdW-DF2": [-0.37, 0.4, 9.1, 9.9, 10.4], "r²SCAN+rVV10": [-0.4, 0.45, 8.7, 9.5, 10.1], "optB88-vdW": [-0.41, 0.4, 9.2, 9.9, 10.4], "RPBE": [-0.28, 0.38, 9.4, 10.1, 10.6], "bonds_at_the_saddle": "C–H 1.62 Å", "log10_prefactor": 13.4}, {"step": "cyclo[CCHCHCHCHCH]* + H* → C6H6*", "times": "2", "rev-vdW-DF2": [-0.2, 0.81, 5.2, 6.7, 7.8], "r²SCAN+rVV10": [-0.2, 0.91, 4.2, 5.9, 7.1], "optB88-vdW": [-0.38, 0.71, 6.2, 7.6, 8.5], "RPBE": [-0.76, 0.3, 10.6, 11.2, 11.6], "bonds_at_the_saddle": "C–H 1.73 Å", "log10_prefactor": 13.8}, {"step": "C6H6* → C6H6(g)", "times": "2", "rev-vdW-DF2": [0.53, 0.53, 10.2, 11.0, 11.5], "r²SCAN+rVV10": [0.58, 0.58, 9.6, 10.5, 11.1], "optB88-vdW": [0.62, 0.62, 9.2, 10.2, 10.8], "RPBE": [-0.25, 0.0, 13.0, 13.1, 13.1], "log10_prefactor": 15.6}]}]}, "competing_reactions": {"fastest_steps_of_each_reactant_and_ligand": {"Mo(C6H6)2*": [{"step": "Mo(C6H6)2* → Mo(C6H6)2(g)", "rev-vdW-DF2": [0.96, 0.96, 7.0, 8.5, 9.6], "r²SCAN+rVV10": [1.09, 1.09, 5.6, 7.4, 8.6], "optB88-vdW": [1.08, 1.08, 5.7, 7.5, 8.7], "RPBE": [0.01, 0.01, 13.0, 13.1, 13.1], "log10_prefactor": 17.0}, {"step": "Mo(C6H6)2* → Mo(cyclo[CCHCHCHCHCH])(C6H6)* + H*", "values": "as above"}, {"step": "Mo(C6H6)2* → Mo(C6H6)* + C6H6*", "note": "Its top isn't a converged saddle, but is held where a learned potential's was.", "rev-vdW-DF2": [-2.21, -9.8, -5.6, -2.7], "r²SCAN+rVV10": [-2.22, 2.35, -10.8, -6.5, -3.5], "optB88-vdW": [-2.18, 2.22, -9.4, -5.3, -2.5], "RPBE": [-1.77, 2.04, -7.5, -3.8, -1.2], "log10_prefactor": 14.2}], "SiH4*": [{"step": "SiH4* → SiH3* + H*", "values": "as above"}, {"step": "SiH4* → SiH4(g)", "rev-vdW-DF2": [1.39, 1.39, 2.0, 4.5, 6.2], "r²SCAN+rVV10": [1.52, 1.52, 0.7, 3.4, 5.3], "optB88-vdW": [1.25, 1.25, 3.5, 5.7, 7.3], "RPBE": [0.84, 0.84, 8.0, 9.4, 10.4], "log10_prefactor": 16.8}], "H2*": [{"step": "H2* → H2(g)", "values": "as above"}, {"step": "H2* → 2 H*", "values": "as above"}], "C6H6*": [{"step": "C6H6* → C6H6(g)", "values": "as above"}, {"step": "C6H6* → cyclo[CCHCHCHCHCH]* + H*", "rev-vdW-DF2": [0.2, 1.01, 3.0, 4.6, 5.7], "r²SCAN+rVV10": [0.2, 1.11, 1.9, 3.7, 5.0], "optB88-vdW": [0.38, 1.09, 2.1, 3.8, 5.1], "RPBE": [0.76, 1.06, 2.4, 4.1, 5.3], "bonds_at_the_saddle": "C–H 1.73 Å", "log10_prefactor": 13.5}]}, "the_precursor_alone": {"about": "One dose and purge of the precursor on the clean face at 400 °C, in rev-vdW-DF2's simulation.", "gases_given_off_less_taken_up_per_nm2": {"H2(g)": 5.5, "Mo(C6H6)2(g)": -1.5, "C2H2(g)": 0.055}, "left_on_each_nm2": {"C2*": 3.8, "cyclo[CCCHCHCHCH]*": 1.7}, "one_of_its_routes": "Mo(C6H6)2(g) → Mo(s) + 2 cyclo[CCCHCHCHCH]* + 2 H2(g)", "steps": [{"step": "Mo(C6H6)2(g) → Mo(C6H6)2*", "values": "as above"}, {"step": "Mo(C6H6)2* → Mo(cyclo[CCHCHCHCHCH])(C6H6)* + H*", "values": "as above"}, {"step": "Mo(cyclo[CCHCHCHCHCH])(C6H6)* → Mo(C6H6)* + cyclo[CCHCHCHCHCH]*", "values": "as above"}, {"step": "Mo(C6H6)* → Mo(cyclo[CCHCHCHCHCH])* + H*", "values": "as above"}, {"step": "Mo(cyclo[CCHCHCHCHCH])* → Mo* + cyclo[CCHCHCHCHCH]*", "values": "as above"}, {"step": "cyclo[CCHCHCHCHCH]* → cyclo[CCCHCHCHCH]* + H*", "times": "2", "values": "as above"}, {"step": "2 H* → H2*", "times": "2", "values": "as above"}, {"step": "H2* → H2(g)", "times": "2", "values": "as above"}, {"step": "Mo* → Mo(s)", "values": "as above"}]}, "by_thermodynamics": {"about": "Each reactant's most favourable overall reaction by itself or with the film, whatever its rate, among the calculated solids and this network's gases, by rev-vdW-DF2's free energy at 300 °C.", "Mo(C6H6)2": {"reaction": "69/4 Mo3Si(s) + Mo(C6H6)2(g) → 23/4 Mo5Si3(s) + 12 Mo2C(s) + 6 H2(g)", "electronic energy, and free energy at 200, 300 and 400 °C with each gas at 1 bar, in eV": {"rev-vdW-DF2": [-4.71, -9.29, -9.92, -10.58], "r²SCAN+rVV10": [-2.77, -7.35, -7.99, -8.64], "optB88-vdW": [-4.64, -9.22, -9.86, -10.52], "RPBE": [-1.45, -6.02, -6.66, -7.32]}, "agreement": "The functionals agree on the sign at 300 °C, where they differ by up to 3.26 eV, or 38% of its mean size."}, "SiH4": {"reaction": "5/4 Mo3Si(s) + SiH4(g) → 3/4 Mo5Si3(s) + 2 H2(g)", "electronic energy, and free energy at 200, 300 and 400 °C with each gas at 1 bar, in eV": {"rev-vdW-DF2": [-0.94, -1.47, -1.57, -1.67], "r²SCAN+rVV10": [-0.94, -1.47, -1.57, -1.67], "optB88-vdW": [-0.76, -1.29, -1.38, -1.49], "RPBE": [-0.76, -1.28, -1.38, -1.49]}, "agreement": "The functionals agree on the sign at 300 °C, where they differ by up to 0.19 eV, or 13% of its mean size."}, "H2": "none"}, "decomposition_in_the_gas": {"method": "Single points in Gaussian bases in our DFT code, on PBE0-D3(BJ) structures, for the single steps that a search with the learned potential OrbMol-v2 found likeliest. Saddles have transition-state theory's rates, and bonds that break without one a ceiling, from rejoining at every collision. The rates are for 10 Pa of the vapour in 100 Pa of N2, and are forward ones alone, so less is lost where the products rejoin. Surfaces, chains and routes of several steps aren't counted, and can be far faster. Against 5 measured rates of silanes' and aluminium alkyls' eliminations at high pressure, the rates were off by a mean factor of 18.1 in ωB97M-V, 19.8 in PBE0-D3(BJ) and 86.0 in r²SCAN-D4. As free-energy barriers, in ωB97M-V, 8 differences between them of over 0.2 eV (0.68 on average) were 29% off, and 100% had the right sign. So ωB97M-V missed our pass mark (tenfold, with differences under 50% off and 85% right in sign). No transition metal's rate was checked, nor the slowing at low pressure. These rates aren't in the simulation.", "Mo(C6H6)2": {"fastest_at_400_°C": "Mo(C6H6)2 → Mo(C6H6) + C6H6", "doubts": ["Some of these results are doubtful; see the notes after them."], "log10 of a ceiling on the calculated channels' forward rate per second at 200, 300 and 400 °C": {"ωB97M-V": [-17.1, -10.8, -6.5], "PBE0-D3(BJ)": [-18.5, -12.0, -7.5], "r²SCAN-D4": [-19.0, -12.4, -7.8], "ωB97M(2)": [-22.4, -15.2, -10.2], "CCSD(T)": [-21.3, -14.3, -9.4]}, "notes_on_the_results": {"doubts": ["ωB97M-V's energy of Mo(C6H6)2 → Mo(C6H6) + C6H6 is 38 kJ/mol below CCSD(T)'s 370 (both electronic), so the main value is unsure."]}}, "SiH4": {"fastest_at_400_°C": "SiH4 → SiH2 + H2", "doubts": ["This molecule is one of the check's. At 837 °C and high pressure, ωB97M-V's rate for single molecules is 7.4 times too slow."], "log10 of the calculated channels' forward rate per second at 200, 300 and 400 °C": {"ωB97M-V": [-13.9, -9.4, -6.3], "PBE0-D3(BJ)": [-14.8, -10.2, -6.9], "r²SCAN-D4": [-15.2, -10.5, -7.2], "ωB97M(2)": [-14.9, -10.2, -7.0], "CCSD(T)": [-14.4, -9.8, -6.7]}}, "H2": {"fastest_at_400_°C": "H2 → 2 H", "log10 of a ceiling on the calculated channels' forward rate per second at 200, 300 and 400 °C": {"ωB97M-V": [-39.8, -31.6, -25.8], "PBE0-D3(BJ)": [-38.0, -30.1, -24.5], "r²SCAN-D4": [-39.4, -31.3, -25.6], "ωB97M(2)": [-39.8, -31.6, -25.8], "CCSD(T)": [-40.2, -31.9, -26.1]}}}}, "simulated_growth": {"about": "Simulated every 25 °C. Growth is the metal's atoms a nm² in the last cycle, and counts from 0.15. It's unlimited, as in chemical vapour deposition, if it's over 30 or if a dose of the precursor by itself still deposits over a quarter as much after 200 to 1,900 s of it, on the shared steps, which lack any traps or routes that this cycle's add. That deposit may then still be changing, by tenfold or more. What one reactant deposits otherwise is named at about that share, and etching is a net loss of the metal. Such rates assume an endless supply of gas. Self-limited growth needn't be saturated, since the cycle may clear the residues that stop a reactant by itself. A window is where growth is self-limited, the metal's share of the deposit is within 9 at.% of the film's, the precursor doesn't go on depositing with its residues, and no foreign solid is named. One is named only if it's favoured at the end of every dose (in unlimited growth, of the precursor's), among the elements and the incomplete set of compounds, nearly all binary, that were calculated. The face also has to hold over one atom a nm² of each of its foreign elements, even if only in whole ligands, so a solid may be favoured within a window too. Of several, the one that gains most for each of its atoms is named, though another may be more stable. All four functionals put every checked deposition from a halide, a carbonyl or RuO4 too far uphill, by about half of its enthalpy's mean size, so a lack of growth, or etching, may be false even where they agree.", "doubt": "The precursor's carbon has no sink in the model's main runs, so any that stays shuts the face, and limits the growth by assumption. A lack of deposition by the precursor alone, or a window's upper end, is therefore no sign that it's stable. In the other limit, if its carbon can also become graphite with no barrier, which may be too easy, the precursor alone first goes on depositing at 300 °C in rev-vdW-DF2. Only bare C atoms and chains become graphite, so any other fragments can jam the face, and delay that by over 100 K. ", "rev-vdW-DF2": {"outcomes": {"50 to 125 °C": "no growth of Mo3Si", "150 to 225 °C": "no growth of Mo3Si, with solid SiC favoured", "250 to 500 °C": "self-limited growth, off the film's composition, with solid SiC favoured", "525 to 650 °C": "self-limited growth, off the film's composition"}, "°C": [100, 150, 200, 250, 300, 350, 400], "Mo in a cycle": [0, 0, 0.018, 0.29, 0.51, 0.88, 1.2], "Si in a cycle": [0, 0, 0.035, 0.57, 1.0, 1.8, 2.4], "Mo from the precursor alone, with no sink for its carbon": [0, 0, 0, 0.017, 0, 0, 0], "Mo from the precursor alone, if its residues can form solids, and its carbon graphite, with no barrier": [0, 0, 0, 0.017, 0.43, 2.1, 16], "C left in broken ligands by its first dose": [9.3, 9.3, 9.3, 9.8, 15, 19, 18], "at_225_°C_where_the_cycles_give_no_growth": {"left_on_each_nm2": {"Si*": 18, "Mo(C6H6)*": 2.1, "CHCHC*": 0.8}, "most_limiting_step": "Mo(C6H6)* → Mo(cyclo[CCHCHCHCHCH])* + H*, in the dose and purge of SiH4. Its barrier on the bare face is 1.67 eV. Made ten times faster both ways, it raises the growth a few cycles later from 0.099 to 0.41, the most of 20 tried that pile up no residue. Over the last 20 of 200 more cycles the mean growth is 0.26 with that haste, and 0.097 without."}}, "r²SCAN+rVV10": {"outcomes": {"50 to 175 °C": "no growth of Mo3Si", "200 to 250 °C": "no growth of Mo3Si, with solid SiC favoured", "275 to 400 °C": "self-limited growth, off the film's composition, with solid SiC favoured", "425 to 650 °C": "self-limited growth, off the film's composition"}, "°C": [100, 150, 200, 250, 300, 350, 400], "Mo in a cycle": [0, 0, 0, 0.065, 0.5, 1.1, 1.4], "Si in a cycle": [0, 0, 0, 0.13, 1.0, 2.3, 2.8], "Mo from the precursor alone, with no sink for its carbon": [0, 0, 0, 0.0099, 0, 0, 0], "Mo from the precursor alone, if its residues can form solids, and its carbon graphite, with no barrier": [0, 0, 0, 0.0099, 0, 0.73, 2.7], "C left in broken ligands by its first dose": [9.3, 9.3, 9.3, 9.4, 11, 18, 18], "at_250_°C_where_the_cycles_give_no_growth": {"left_on_each_nm2": {"Si*": 18, "Mo(C6H6)*": 1.9, "CHCHC*": 1.2, "Mo(cyclo[CCHCHCHCHCH])*": 0.091}, "most_limiting_step": "Mo(C6H6)* → Mo(cyclo[CCHCHCHCHCH])* + H*, in the dose and purge of SiH4. Its barrier on the bare face is 1.75 eV. Made ten times faster both ways, it raises the growth a few cycles later from 0.064 to 0.19, the most of 20 tried that pile up no residue. Over the last 20 of 200 more cycles the mean growth is 0.099 with that haste, and 0.059 without."}}, "optB88-vdW": {"outcomes": {"50 to 75 °C": "no growth of Mo3Si", "100 to 250 °C": "no growth of Mo3Si, with solid SiC favoured", "275 to 400 °C": "self-limited growth, off the film's composition, with solid SiC favoured", "425 to 650 °C": "self-limited growth, off the film's composition"}, "°C": [100, 150, 200, 250, 300, 350, 400], "Mo in a cycle": [0, 0, 0, 0.11, 0.73, 1.1, 1.4], "Si in a cycle": [0, 0, 0.0056, 0.22, 1.4, 2.2, 2.8], "Mo from the precursor alone, with no sink for its carbon": [0, 0, 0, 0.0097, 0, 0, 0], "Mo from the precursor alone, if its residues can form solids, and its carbon graphite, with no barrier": [0, 0, 0, 0.0097, 0.069, 1.3, 4.4], "C left in broken ligands by its first dose": [9.3, 9.3, 9.3, 9.4, 11, 18, 18], "at_250_°C_where_the_cycles_give_no_growth": {"left_on_each_nm2": {"Si*": 17, "Mo(C6H6)*": 2.6, "CHCHC*": 0.073}, "most_limiting_step": "Mo(C6H6)* → Mo(cyclo[CCHCHCHCHCH])* + H*, in the dose and purge of SiH4. Its barrier on the bare face is 1.75 eV. Made ten times faster both ways, it raises the growth a few cycles later from 0.11 to 0.7, the most of 16 tried that pile up no residue. Over the last 20 of 200 more cycles the mean growth is 0.65 with that haste, and 0.11 without."}}, "RPBE": {"outcomes": {"50 to 650 °C": "no growth of Mo3Si"}, "°C": [100, 150, 200, 250, 300, 350, 400], "Mo in a cycle": [0, 0, 0, 0, 0, 0, 0], "Si in a cycle": [0, 0, 0, 0, 0, 0, 0], "Mo from the precursor alone, with no sink for its carbon": [0, 0, 0, 0, 0, 0, 0], "Mo from the precursor alone, if its residues can form solids, and its carbon graphite, with no barrier": [0, 0, 0, 0, 0, 0, 0], "C left in broken ligands by its first dose": [0, 0, 0, 0, 0, 0, 0], "at_400_°C_where_the_cycles_give_no_growth": {"left_on_each_nm2": {"Si*": 16}, "most_limiting_step": "Mo(C6H6)2* → Mo(cyclo[CCHCHCHCHCH])(C6H6)* + H*, in the dose and purge of Mo(C6H6)2. Its barrier on the bare face is 1.02 eV. Made ten times faster both ways, it raises the growth a few cycles later from 6e-07 to 6e-06, the most of 25 tried that pile up no residue. Over the last 20 of 200 more cycles the mean growth is 6e-06 with that haste, and 6e-07 without."}}, "rev-vdW-DF2, if every adsorbate crowds every other": {"50 to 650 °C": "no growth of Mo3Si"}}, "one_simulated_cycle": {"about": "Cycle 9 of rev-vdW-DF2's simulation at 325 °C, on each nm². Only the largest amounts are given.", "doses": [{"dose": "Mo(C6H6)2", "gases_given_off_less_taken_up": {"H2(g)": 1.5, "Mo(C6H6)2(g)": -0.6}, "left_after_its_purge": {"Si*": 17, "C2*": 4.1, "CHCHC*": 1.1, "cyclo[CCCHCHCHCH]*": 0.53}, "change_in_solids": {"MoSi2(s)": 0.58}}, {"dose": "SiH4", "gases_given_off_less_taken_up": {"H2(g)": 3.0, "SiH4(g)": -1.2}, "left_after_its_purge": {"Si*": 18, "C2*": 5.0, "CHCHC*": 0.79, "cyclo[CCCHCHCHCH]*": 0.41}, "change_in_solids": {"MoSi2(s)": 0.02}}, {"dose": "H2", "gases_given_off_less_taken_up": {"H2(g)": -3.0, "C6H6(g)": 0.93, "C2H4(g)": 0.76, "CH4(g)": 0.12}, "left_after_its_purge": {"Si*": 18, "C2*": 3.6, "CHCHC*": 0.11, "C*": 0.075}, "change_in_solids": {}}]}, "simulated_window_up_to_400_°C": {"rev-vdW-DF2": "none", "r²SCAN+rVV10": "none", "optB88-vdW": "none", "RPBE": "none", "agreement": "No functional has one.", "rev-vdW-DF2, if every adsorbate crowds every other": "none", "self-limited growth, without the window's other conditions": {"rev-vdW-DF2": "250 to 400 °C", "r²SCAN+rVV10": "275 to 400 °C", "optB88-vdW": "275 to 400 °C", "RPBE": "none"}}}